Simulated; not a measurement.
{"formula": "TiGe2", "space_group": "Cmcm", "property": "electric field gradients and quadrupole couplings", "method": {"name": "r²SCAN", "program": "dft", "known_error": "In our tests on 74 crystals, 83 quadrupole couplings of various elements lay typically 10% from the measured ones, and within 25% four times in five, though small ones can be far off."}, "notes": ["The gradients are for atoms at rest. Vzz is the tensor's principal value of largest size. A coupling is the size of eQVzz/h, for the isotope's tabulated quadrupole moment Q (Stone, IAEA, INDC(NDS)-0833, 2021). A site's number counts its element's sites in the structure's order."], "caution": "Some of these results are doubtful; see the notes after them.", "structure": {"cell": {"a": 3.657, "b": 14.356, "c": 3.674}, "sites": [["Ti", "4c", 0, 0.1063, 0.25], ["Ge", "4c", 0, 0.4387, 0.25], ["Ge", "4c", 0, 0.7497, 0.25]], "relaxed_in": "r²SCAN", "starting_structure": "a calculated one from the Open Quantum Materials Database"}, "values": {"sites": {"Ti": {"Vzz_1e21_V_per_m2": -0.37, "asymmetry": 0.05, "Vzz_axis": "along c", "isotope": "49Ti", "quadrupole_coupling_size_MHz": 2.23, "highest_NQR_line_MHz": 0.477}, "Ge1": {"Vzz_1e21_V_per_m2": 13.3, "asymmetry": 0.3, "isotope": "73Ge", "quadrupole_coupling_size_MHz": 63.3, "highest_NQR_line_MHz": 10.5}, "Ge2": {"Vzz_1e21_V_per_m2": -8.68, "asymmetry": 0.02, "isotope": "73Ge", "quadrupole_coupling_size_MHz": 41.2, "highest_NQR_line_MHz": 6.86}}}, "ground_state": {"method": "r²SCAN", "program": "dft", "energy_above_hull_meV_per_atom": 39, "magnetic_order": "none"}, "notes_on_the_results": {"notes": ["At Ge1 and Ge2, a coarser mesh of k-points may change the gradient by up to a quarter, or by 0.04 × 10²¹ V/m² where it is small."]}, "run_times": {"this_property": ["r²SCAN single point with electric field gradients (6 atoms, 3,960 k-points): 15 s on 16 vCPUs (AMD EPYC).", "r²SCAN single point with electric field gradients (6 atoms, 1,944 k-points): 34 s on 4 vCPUs (AMD EPYC).", "Together these used 6.3 vCPU-minutes."]}}